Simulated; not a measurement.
{"formula": "Co", "space_group": "P6_3/mmc", "property": "relaxed structure and ground state", "method": {"name": "optB88-vdW", "program": "VASP 6.6.1", "in_general": "The crystal is relaxed with density functional theory in VASP, a plane-wave PAW code, using optB88-vdW, a nonlocal van der Waals functional, with spin. DFT starts from a learned potential's guess (PET-MAD or PET-OMat) where that lies near the starting structure, and from the starting structure too where the guess goes far. A few collinear magnetic orders are tried wherever a moment survives, and the relaxation keeps the starting symmetry unless such an order lowers it. All this is at 0 K, for perfectly ordered crystals, without zero-point energy, spin–orbit coupling or a Hubbard U. VASP gives the energies, forces and stresses, and our own optimiser moves the atoms and the cell, with the stress corrected for the finite cutoff.", "caveats": ["This functional's exchange is a GGA's, which makes a magnetic insulator's gap far too narrow, or closes it. In our test rev-vdW-DF2 gave NiCl₂ 1.0 eV, where HSE06 gave 4.2."]}, "notes": ["This functional's exchange is a GGA's, which makes a magnetic insulator's gap far too narrow, or closes it. In our test rev-vdW-DF2 gave NiCl₂ 1.0 eV, where HSE06 gave 4.2."], "structure": {"cell": {"a": 2.488, "c": 4.018}, "sites": [["Co", "2c", "1/3", "2/3", 0.25]], "relaxed_in": "optB88-vdW", "starting_structure": "a measured one from the Crystallography Open Database", "before_relaxation": {"space_group": "P6_3/mmc", "cell": {"a": 2.507, "c": 4.07}, "sites": [["Co", "2c", "1/3", "2/3", 0.25]]}}, "values": {"volume_Å3_per_atom": 10.77, "density_g_per_cm3": 9.09, "formation_energy_eV_per_atom": 0.0, "band_gap_eV": 0.0, "magnetic_order": "ferromagnetic", "net_spin_moment_μB_per_formula_unit": 1.58, "largest_atomic_spin_moment_μB": 1.65}, "measured": ["Measured at an unlisted temperature: a = 2.507 Å and c = 4.070 Å (Taylor and Floyd, Acta Crystallographica, 1950; COD 9010967). The relaxed volume is 2.8% smaller."], "notes_on_the_results": {"notes": ["Relaxed Co: space group P6_3/mmc, 2 atoms in the primitive cell, 10.77 Å³ per atom, 9.09 g/cm³", "Neighbours: Co has 12 Co (6 at 2.47 and 6 at 2.49 Å) [anticuboctahedron].", "Formation energy: 0.000 eV per atom, from ferromagnetic hcp Co (space group P6_3/mmc).", "Magnetism: ferromagnetic, with a net moment of 1.58 μB per formula unit (μ₀M = 1.706 T). The moments within atomic spheres, whose radii are about 0.4 of each atom's shortest bond and so grow with it, are Co 1.65 μB.", "This is the lowest state found from nine collinear starts. On the structure relaxed from parallel spins, rougher runs with fewer k-points give the states these energies in meV per Co, by the share of Co–Co pairs that are opposed: parallel, 0; 1/4 at 2.48 Å and half at 3.50 Å, +119; half at 2.48 Å and 2/3 at 3.50 Å (1.2 μB on Co), +171; half at 2.48 Å and all at 3.50 Å (1.1 μB on Co), +191. With each relaxed and with the full k-points, the best other state lies 106 meV per Co higher. The list leaves out further states, from +206 up.", "Band gap (optB88-vdW): none, so it is a metal. The density of states at the Fermi level, averaged over about 0.1 eV, is 0.87 per eV per atom. Its spin polarisation is 64%, in favour of the minority spin."]}, "run_times": {"this_calculation": ["VASP, optB88-vdW single point, 12 runs (light settings): from 16 s (2 atoms, 2,250 k-points) to 5.7 min (8 atoms, 640 k-points, spin-polarised) on 16 vCPUs (AMD EPYC), summing to 19 min.", "The learned potential PET-OMat, finite-difference Hessian to precondition DFT's relaxation, 4 runs: from 9 s (4 atoms) to 12 s (2 atoms) on 4 vCPUs (AMD EPYC), summing to 41 s.", "VASP, optB88-vdW relaxation, 4 runs (spin-polarised): from 83 s (2 atoms, 2,560 k-points, 3 steps) to 6.0 min (4 atoms, 3,087 k-points, 3 steps) on 16 vCPUs, summing to 13 min.", "VASP, optB88-vdW single point with band energies (2 atoms, 5,733 k-points, bands at 356 k-points, spin-polarised): 87 s on 16 vCPUs (AMD EPYC).", "Together these used 8.8 vCPU-hours."]}}